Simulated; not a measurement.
{"formula": "Nb12In3Sn", "space_group": "Pmmm", "property": "orbital make-up of the electronic states", "method": {"name": "r²SCAN, with Löwdin's projections of the states", "program": "our DFT code", "known_error": "In our tests on 61 crystals, our DFT code and VASP agreed within 0.05 eV on a centre and 1 point on a share nine times in ten, but another choice of orbitals often changes a share by 10 to 60% of itself, and typically moves a centre by 0.1 eV, or by 0.3 for an early metal's d and 0.7 for a metal's p."}, "notes": ["Our DFT code projects the states on free atoms' orbitals, made orthogonal by Löwdin's method, and our own script averages over energy, so counts and shares are approximate.", "The values leave out spin–orbit coupling."], "caution": "The crystal's structure or ground state is in some doubt; see the notes after the results.", "values": {"filled_shells": null, "shares_at_the_fermi_level_percent": null}, "structure": {"cell": {"a": 5.307, "b": 5.309, "c": 10.61}, "sites": [["Nb", "2m", 0, 0.2507, 0], ["Nb", "2n", 0, 0.2513, 0.5], ["Nb", "2s", 0.5, 0, 0.1236], ["Nb", "2s", 0.5, 0, 0.3745], ["Nb", "4x", 0.2503, 0.5, 0.2506], ["In", "1f", 0.5, 0.5, 0], ["In", "2q", 0, 0, 0.2504], ["Sn", "1h", 0.5, 0.5, 0.5]], "relaxed_in": "r²SCAN", "starting_structure": "a calculated one from the Alexandria database"}, "ground_state": {"method": "r²SCAN", "program": "our DFT code", "energy_above_hull_meV_per_atom": 27, "magnetic_order": "ferromagnetic", "kind_of_order_is_decided_in_this_method": false}, "notes_on_the_results": {"notes": ["A run for this analysis departs from the ground state's: a moment differs by 0.30 μB. So one of the two isn't converged, or they are in different states. For that reason its figures, which follow, don't count as the crystal's values. Filled states per atom, of the shells that this analysis covers, with their centre, and in brackets their mean energies around the 10% and the 90% mark: Nb 4d, 4.3 electrons at −1.74 eV (−3.94 to −0.28); In 5s, 1.0 electrons at −6.49 eV (−7.26 to −3.63); In 5p, 2.3 electrons at −2.57 eV (−4.27 to −0.75); Sn 5s, 1.2 electrons at −8.37 eV (−8.89 to −5.28); Sn 5p, 2.8 electrons at −3.25 eV (−4.50 to −1.10). Energies are from the Fermi level, and states are counted down to −17 eV. A shell may have gaps between its marks, and a little weight in a distant band can pull either one far out.", "A run for this analysis departs from the ground state's: a moment differs by 0.30 μB. So one of the two isn't converged, or they are in different states. For that reason its figures, which follow, don't count as the crystal's values. States at the Fermi level, per eV and per atom of each element: Nb 4d 1.672, In 5s 0.038, In 5p 0.484, Sn 5s 0.036 and Sn 5p 0.372. So the states there are 84% Nb 4d, 6% In 5p, 2% Sn 5p and 8% in other orbitals. All the states, of both spins, per eV and atom: 1.493 at the Fermi level. Below it they average 1.304 over 0.3 eV and 0.994 over 1.5 eV, and above it 1.308 and 0.594. Within 1.5 eV of the Fermi level, and averaged over about 0.1 eV, that density is highest (1.59) at +0.05 eV, and stays above half of that from −0.62 to +0.28 eV. It is lowest (0.28) at +0.60 eV.", "The remaining notes are on the crystal's structure and ground state.", "The magnetic order is undecided, since the lowest states are too close to rank with confidence. DFT often gives a metal weak moments that the real one lacks, so this one's may not be real.", "The moments vanish in a run with spin–orbit coupling, so the magnetic order that is given may exist only without it."]}, "run_times": {"this_property": ["Our DFT code, r²SCAN single point with density of states, 2 runs (16 atoms, 1,183-point k-mesh for the density of states, spin-polarised): 2.3 min (196 k-points) and 2.9 min (500 k-points) on 16 vCPUs (AMD EPYC)."]}}